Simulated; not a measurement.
{"formula": "AlNb4Te4Se4", "space_group": "F-43m", "property": "electric field gradients and quadrupole couplings", "method": {"name": "r²SCAN+rVV10", "program": "dft", "known_error": "In our tests on 74 crystals, none a known magnet or with a U, 83 quadrupole couplings lay typically 10% from the measured ones, but small ones can be far off, and in four salts with nearly degenerate d orbitals Fe's Mössbauer splittings were mostly 1.6 to 3 times too large."}, "notes": ["The gradients are for atoms at rest. Vzz is the tensor's principal value of largest size. A coupling is the size of eQVzz/h, for the isotope's tabulated quadrupole moment Q (Stone, IAEA, INDC(NDS)-0833, 2021).", "Spin–orbit coupling is left out, which can move the gradients at and beside Te. In our tests it moved some heavy elements' by next to nothing, and Bi's in Bi₂Se₃ by over half.", "The remaining notes are on the crystal's structure and ground state.", "r²SCAN+rVV10 can choose the wrong magnetic order, or give one to a crystal that really has none."], "caution": "The crystal's structure or ground state is in some doubt; see the notes after the results.", "structure": {"cell": {"a": 10.976}, "sites": [["Al", "4a", 0, 0, 0], ["Nb", "16e", 0.4024, 0.4024, 0.4024], ["Te", "16e", 0.1353, 0.1353, 0.1353], ["Se", "16e", 0.63, 0.63, 0.63]], "relaxed_in": "r²SCAN+rVV10", "starting_structure": "a calculated one, made by putting other elements into a structure from the Materials Project or the Crystallography Open Database and relaxing it with the learned potential PET-OMat"}, "values": {"sites": {"Al": {"Vzz_1e21_V_per_m2": -0.56, "asymmetry": 0.0, "isotope": "27Al", "quadrupole_coupling_size_MHz": 1.97, "highest_NQR_line_MHz": 0.59}, "Nb": {"Vzz_1e21_V_per_m2": -3.76, "asymmetry": 0.41, "isotope": "93Nb", "quadrupole_coupling_size_MHz": 29.1, "highest_NQR_line_MHz": 4.78}, "Te": {"Vzz_1e21_V_per_m2": 15.7, "asymmetry": 0.0}, "Se": {"Vzz_1e21_V_per_m2": -3.35, "asymmetry": 0.44}}}, "ground_state": {"method": "r²SCAN+rVV10", "program": "dft", "energy_above_hull_meV_per_atom": 0, "magnetic_order": "ferromagnetic", "kind_of_order_is_decided_in_this_method": false}, "notes_on_the_results": {"notes": ["By Löwdin's projections, Nb's d orbitals hold 4.19 electrons, and dxy + dx²−y² − (dxz + dyz)/2 − dz² is −0.19, with z along the axis of Vzz. These counts move charge from anions to cations, so they compare only between sites with like neighbours, and to about 0.03 electron. A positive imbalance makes Vzz more positive, but uneven p orbitals, which aren't counted, often outweigh it.", "The gradients are those of the magnetic state, whose order, uneven filling of the orbitals or slight distortion can give a site a gradient or an asymmetry that the structure's symmetry forbids. Where it makes a site's atoms differ, the largest is given. Vzz runs from −3.76 to −2.44 at Nb, from +13.1 to +15.7 at Te and from −3.35 to −2.50 at Se. An NQR line leaves out the hyperfine field of that order, which would split it.", "The remaining notes are on the crystal's structure and ground state.", "The magnetic order is undecided, since the orders that were compared may have ended in different structures or states.", "In its magnetic order, a distortion strains the crystal by up to 1.3% and shifts atoms by up to 0.10 Å, which is averaged out in the structure that is given.", "In r²SCAN+rVV10, a gap as narrow as this crystal's is often half the real one, or less."]}, "run_times": {"this_property": ["r²SCAN+rVV10 single point with electric field gradients (13 atoms, 128 k-points, spin-polarised): 42 s on 16 vCPUs (AMD EPYC).", "r²SCAN+rVV10 single point (13 atoms, 128 k-points, spin-polarised): 41 s on 16 vCPUs (AMD EPYC).", "Together these used 22 vCPU-minutes."]}}